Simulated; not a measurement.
{"formula": "ZnGeF4", "space_group": "P-1", "property": "band gap", "method": {"name": "HSE06, without phonons or spin–orbit coupling, but for the values that name the coupling", "program": "dft", "known_error": "In our tests on ten ionic halides to which it gave 4 to 6 eV, HSE06 was 1.1 to 2.6 eV narrower than the measured band gap."}, "notes": ["Coordinates of k are in the reciprocal axes of the conventional cell."], "structure": {"cell": {"a": 4.993, "b": 5.14, "c": 7.16, "alpha": 68.87, "beta": 66.49, "gamma": 85.5}, "sites": [["Zn", "1a", 0, 0, 0], ["Zn", "1e", 0.5, 0.5, 0], ["Ge", "2i", 0.2126, 0.7075, 0.5902], ["F", "2i", -0.0219, 1.0226, 0.287], ["F", "2i", 0.1668, 0.4464, 0.3099], ["F", "2i", 0.2179, 0.4126, 0.8584], ["F", "2i", 0.3863, 0.8674, 0.9058]], "relaxed_in": "r²SCAN+rVV10", "starting_structure": "a calculated one from the Alexandria database"}, "values": {"band_gap_eV": 5.28, "gap_type": "direct", "valence_top_at": "zone-boundary point k = (0, 0, 0.5)", "conduction_bottom_at": "zone-boundary point k = (0, 0, 0.5)", "least_direct_gap_eV": 5.28, "band_gap_with_spin_orbit_eV": 5.27}, "ground_state": {"method": "r²SCAN+rVV10", "program": "dft", "energy_above_hull_meV_per_atom": 76, "band_gap_eV": 4.36, "magnetic_order": "none"}, "notes_on_the_results": {"notes": ["The gap with spin–orbit coupling is HSE06's, less the 0.01 eV that the coupling takes from the gap in r²SCAN on this structure."]}, "run_times": {"this_property": ["HSE06 single point with band energies (12 atoms, 45 k-points, bands at 7 k-points): 26 s on 16 vCPUs (AMD EPYC).", "r²SCAN single point (12 atoms, 72 k-points): 10 s on 4 vCPUs (AMD EPYC).", "r²SCAN single point (12 atoms, 300 k-points): 14 s on 16 vCPUs (AMD EPYC).", "r²SCAN single point with band energies (12 atoms, 72 k-points, bands at 214 k-points): 17 s on 16 vCPUs (AMD EPYC).", "r²SCAN single point with band energies, 2 runs (12 atoms, 72 k-points): 12 s (bands at 24 k-points) and 14 s (bands at 45 k-points) on 4 vCPUs (AMD EPYC).", "r²SCAN+SOC single point with band energies (12 atoms, 72 k-points, with a search for the band edges over many further k-points): 16 s on 16 vCPUs (AMD EPYC).", "Together these used 22 vCPU-minutes.", "Of these, the runs added for a study of the band edges with spin–orbit coupling (methods run: r²SCAN, r²SCAN+SOC) used 15 vCPU-minutes.", "A calculation may also rest on runs that weren't added for it."]}}